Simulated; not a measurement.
{"formula": "AgMg2GaTe4", "space_group": "I-42m", "property": "infrared spectrum", "method": {"name": "r²SCAN+rVV10, from the harmonic vibrations at Γ and the Born charges, with the response to a field in r²SCAN", "program": "dft", "known_error": "In our tests of r²SCAN on 200 measured infrared and Raman lines of 41 crystals, half of the frequencies were within 1.6% and nine in ten within 7%, soft ones worst, but no intensity was compared with a measurement."}, "notes": ["By symmetry, the optical modes are 2A1 + 2B1, seen in Raman spectra alone; 4B2 + 6E, seen in both Raman and infrared spectra; and A2, seen in neither.", "Only a few kinds of bond are examined in naming a mode's motion, so it may also stretch others.", "The lines are at their harmonic, transverse frequencies. Stability away from Γ wasn't calculated. Intensities are areas, averaged over directions and for a mole of the formula as it's written. A relative one has the largest as 100, and is null where symmetry forbids the line. Brackets give the direction of the field that is absorbed. Only the main shares of the kinetic energy are given.", "The values leave out spin–orbit coupling.", "The remaining notes are on the crystal's structure and ground state.", "r²SCAN+rVV10 puts Cu's and Ag's filled d levels too high, so such a compound's gap is typically 0.6 to 1.1 eV too narrow, and can close.", "With spin–orbit coupling a gap in r²SCAN+rVV10 is usually too narrow, so it needn't be nearer the real one than the gap without."], "structure": {"cell": {"a": 6.403, "c": 12.398}, "sites": [["Ag", "2a", 0, 0, 0], ["Mg", "4d", 0, 0.5, 0.25], ["Ga", "2b", 0, 0, 0.5], ["Te", "8i", 0.2383, 0.2383, 0.3792]], "relaxed_in": "r²SCAN+rVV10", "starting_structure": "a calculated one from the Alexandria database"}, "values": {"infrared_active_lines": 10, "strongest_line_cm-1": 250, "its_intensity_km_per_mol": 640, "total_intensity_km_per_mol": 1545, "highest_polar_longitudinal_frequency_cm-1": 287, "lines": [{"frequency_cm-1": 38, "symmetry": "E (⊥ c)", "relative_intensity": 0, "raman_active": true, "kinetic_energy": "Te 58%, Ag 33%"}, {"frequency_cm-1": 50, "symmetry": "B2 (∥ c)", "relative_intensity": 0, "raman_active": true, "kinetic_energy": "Ag 52%, Te 32%, Ga 15%"}, {"frequency_cm-1": 72, "symmetry": "B1", "relative_intensity": null, "raman_active": true, "kinetic_energy": "Te 79%, Mg 21%"}, {"frequency_cm-1": 74, "symmetry": "E (⊥ c)", "relative_intensity": 0, "raman_active": true, "kinetic_energy": "Te 70%, Ga 19%"}, {"frequency_cm-1": 119, "symmetry": "A1", "relative_intensity": null, "raman_active": true, "kinetic_energy": "Te 100%"}, {"frequency_cm-1": 119, "symmetry": "A2", "relative_intensity": null, "raman_active": false, "kinetic_energy": "Te 100%"}, {"frequency_cm-1": 119, "symmetry": "E (⊥ c)", "relative_intensity": 6, "raman_active": true, "kinetic_energy": "Ag 49%, Te 48%"}, {"frequency_cm-1": 122, "symmetry": "B2 (∥ c)", "relative_intensity": 5, "raman_active": true, "kinetic_energy": "Te 61%, Ag 33%"}, {"frequency_cm-1": 139, "symmetry": "A1", "relative_intensity": null, "raman_active": true, "kinetic_energy": "Te 100%"}, {"frequency_cm-1": 199, "symmetry": "E (⊥ c)", "relative_intensity": 38, "raman_active": true, "kinetic_energy": "Ga 68%, Te 31%", "motion": "stretches Ga–Te"}, {"frequency_cm-1": 200, "symmetry": "B2 (∥ c)", "relative_intensity": 26, "raman_active": true, "kinetic_energy": "Ga 66%, Te 33%", "motion": "stretches Ga–Te"}, {"frequency_cm-1": 243, "symmetry": "B1", "relative_intensity": null, "raman_active": true, "kinetic_energy": "Mg 79%, Te 21%", "motion": "stretches Mg–Te"}, {"frequency_cm-1": 250, "symmetry": "E (⊥ c)", "relative_intensity": 100, "raman_active": true, "kinetic_energy": "Mg 82%, Te 17%", "motion": "stretches Mg–Te"}, {"frequency_cm-1": 255, "symmetry": "E (⊥ c)", "relative_intensity": 9, "raman_active": true, "kinetic_energy": "Mg 92%", "motion": "stretches Mg–Te"}, {"frequency_cm-1": 264, "symmetry": "B2 (∥ c)", "relative_intensity": 57, "raman_active": true, "kinetic_energy": "Mg 92%", "motion": "stretches Mg–Te"}]}, "ground_state": {"method": "r²SCAN+rVV10", "program": "dft", "energy_above_hull_meV_per_atom": 15, "magnetic_order": "none"}, "notes_on_the_results": {"notes": ["The Born charges, as means over directions and each element's atoms, are 1.05 for Ag, 1.93 for Mg, 2.53 for Ga and −1.86 for Te. A line's dipole needn't follow from the mean Born charges, since their principal values run from −2.28 to −1.52 for Te."]}, "run_times": {"this_property": ["r²SCAN+rVV10 finite-difference Γ-point phonons with their ground state (8 atoms, 75 k-points): 54 s on 16 vCPUs (AMD EPYC).", "r²SCAN DFPT permittivity and Born charges with their ground state (8 atoms, 75 k-points, 7×7×7 k-mesh for the density and further k-points of its own for the field's response): 56 s on 16 vCPUs (AMD EPYC).", "Together these used 29 vCPU-minutes."]}}